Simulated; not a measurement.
{"formula": "CoPtIrO6", "space_group": "P-31c", "property": "Bader charges", "method": {"name": "r²SCAN+U (U = 2.3 eV on Co), with Bader's analysis of the density", "program": "our DFT code", "known_error": "In our tests on over 100 crystals, our DFT code's and VASP's mean charges of an element differed by 0.01 e in the median, and by about 0.3 e at most, in perchlorates, where our DFT code's match a calculation with all the electrons."}, "notes": ["A Bader charge is not an oxidation state: in a salt it's usually smaller, and in an alloy it also counts how the atoms share the space.", "Our own script averages the atoms' charges, and gives any maximum of the density on a bond between two like atoms of a non-metal or metalloid to those atoms.", "Electrons between the atoms, as in an electride, count as an atom's unless the density has a maximum there.", "The values leave out spin–orbit coupling.", "The remaining notes are on the crystal's structure and ground state.", "The magnetic orders were compared without spin–orbit coupling, which is strong on Ir, and can change which is lowest.", "r²SCAN+U can choose the wrong magnetic order, or give one to a crystal that really has none."], "caution": "The crystal's structure or ground state is in some doubt; see the notes after the results.", "values": {"mean_charges_e": {"Co": 1.51, "Pt": 1.71, "Ir": 2.17, "O": -0.9}, "mean_basin_volumes_Å3": {"Co": 9.3, "Pt": 12.1, "Ir": 10.8, "O": 11.0}}, "structure": {"cell": {"a": 5.111, "c": 8.663}, "sites": [["Co", "2b", 0, 0, 0], ["Pt", "2c", "1/3", "2/3", 0.25], ["Ir", "2d", "2/3", "1/3", 0.25], ["O", "12i", 0.008, 0.3535, 0.6286]], "relaxed_in": "r²SCAN+U (U = 2.3 eV on Co)", "starting_structure": "a calculated one from the Alexandria database"}, "ground_state": {"method": "r²SCAN+U", "program": "our DFT code", "energy_above_hull_meV_per_atom": 97, "magnetic_order": "ferrimagnetic"}, "notes_on_the_results": {"notes": ["The remaining notes are on the crystal's structure and ground state.", "The Co and Ir ions lie on a symmetry axis and, by a rough count from the net moment, may have their d level partly filled, and no run started from a Jahn–Teller distortion that alternates from ion to ion. So r²SCAN+U could have missed a gap that needs such a distortion, or an order of the orbitals or charges.", "The crystal comes out as a metal with its U, which suits insulators: a U favours moments, and an order of charges or orbitals that would open a gap can be missed.", "Spin–orbit coupling takes the ground state's density of states at the Fermi level from 0.15 to 0.21 per eV per atom."]}, "run_times": {"this_property": ["Our DFT code, r²SCAN+U single point with Bader charges (18 atoms, 600 k-points, spin-polarised): 40 s on 16 vCPUs (AMD EPYC)."]}}